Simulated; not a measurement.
{"formula": "Mn2Rh3In", "space_group": "Cmmm", "property": "magnetic moments under pressure", "method": {"name": "r²SCAN, from cells of slightly less and more volume with the shape and atoms relaxed, at 0 K", "program": "dft", "known_error": "In our tests of r²SCAN on three strongly magnetic metals, the net moment's fall with pressure was within 12% of the measured one in two of them, but three times too small in YFe₂, and in 29 crystals whose d ln m/d ln V was 1 or more, another meta-GGA found no magnetic order in half, and typically differed by a factor of two in the rest."}, "notes": ["r²SCAN can give V, Cr or Mn moments that are too large, or that the real metal lacks, and may then make it far too soft. In one test, on ten metals in which a third or more of the atoms were of those elements and had at least 1 μB, three bulk moduli were 24 to 43% below the measured ones, and the rest within 18%.", "The remaining notes are on the crystal's structure and ground state.", "r²SCAN can give a metal moments that are too large, or that the real one lacks, and can choose the wrong order.", "r²SCAN's large moments on Mn made several metals' volumes over 5% too large in our tests."], "structure": {"cell": {"a": 4.343, "b": 13.065, "c": 3.151}, "sites": [["Mn", "4i", 0, 0.331, 0], ["Rh", "2c", 0.5, 0, 0.5], ["Rh", "4j", 0, 0.1701, 0.5], ["In", "2a", 0, 0, 0]], "relaxed_in": "r²SCAN", "starting_structure": "a calculated one from the Alexandria database"}, "values": {"log_moment_slope_with_log_volume": 0.41, "hydrostatic_bulk_modulus_GPa": 172}, "ground_state": {"method": "r²SCAN", "program": "dft", "energy_above_hull_meV_per_atom": 17, "magnetic_order": "antiferromagnetic"}, "notes_on_the_results": {"notes": ["With 2% less and more volume (steps of 0.02 in ln V), and the shape and atoms relaxed, in the same magnetic order, the pressure changes by +3.62 and −3.27 GPa, which is a bulk modulus of 172 GPa. Each 1% of volume changes a by 0.34%, b by 0.34% and c by 0.32%.", "The integral of the spin density's size, which is 1.59 μB per atom, changes by −0.81% when squeezed and by +0.81% when stretched, so d ln m/d ln V is 0.41."]}, "run_times": {"this_property": ["r²SCAN relaxation in a fixed cell, 6 runs (12 atoms, 486 k-points, spin-polarised): from 22 s (1 step) to 38 s (2 steps) on 16 vCPUs, summing to 3.2 min."]}}